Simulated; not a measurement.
{"formula": "Ba3Sr3Bi2N2", "space_group": "P6_3/mmc", "property": "electric field gradients and quadrupole couplings", "method": {"name": "r²SCAN+rVV10", "program": "dft", "known_error": "In our tests on 74 crystals, 83 quadrupole couplings of various elements lay typically 10% from the measured ones, and within 25% four times in five, though small ones can be far off."}, "notes": ["The gradients are for atoms at rest. Vzz is the tensor's principal value of largest size. A coupling is the size of eQVzz/h, for the isotope's tabulated quadrupole moment Q (Stone, IAEA, INDC(NDS)-0833, 2021, and for Bi arXiv:2503.19488). A site's number counts its element's sites in the structure's order. The gradients are calculated with harder PAW data than usual, which can change the gradients at elements other than Bi by about a tenth.", "Spin–orbit coupling is left out, which can move the gradients at and beside Bi. In our tests it moved some heavy elements' by next to nothing, and Bi's in Bi₂Se₃ by over half.", "The remaining notes are on the crystal's structure and ground state.", "The ground state's two gaps alone don't show whether spin–orbit coupling has inverted the bands.", "Without spin–orbit coupling, the gap in r²SCAN+rVV10 of a compound of Pb, Bi or Po can be far wider than the real one, as it is in PbTe and Bi₂Te₃.", "With spin–orbit coupling a gap in r²SCAN+rVV10 is usually too narrow, unless the bands are inverted, so it needn't be nearer the real one than the gap without."], "values": {"sites": {"Ba": {"Vzz_1e21_V_per_m2": 9.09, "asymmetry": 0.79, "isotope": "137Ba", "quadrupole_coupling_size_MHz": 51.9, "highest_NQR_line_MHz": 28.5}, "Sr": {"Vzz_1e21_V_per_m2": -20.1, "asymmetry": 0.09, "isotope": "87Sr", "quadrupole_coupling_size_MHz": 148, "highest_NQR_line_MHz": 24.7}, "Bi1": {"Vzz_1e21_V_per_m2": -15.5, "asymmetry": 0.0, "Vzz_axis": "along c", "isotope": "209Bi", "quadrupole_coupling_size_MHz": 158, "highest_NQR_line_MHz": 26.4}, "Bi2": {"Vzz_1e21_V_per_m2": 20.6, "asymmetry": 0.0, "Vzz_axis": "along c", "isotope": "209Bi", "quadrupole_coupling_size_MHz": 211, "highest_NQR_line_MHz": 35.1}, "N": {"Vzz_1e21_V_per_m2": -0.176, "asymmetry": 0.0, "isotope": "14N", "quadrupole_coupling_size_MHz": 0.087, "highest_NQR_line_MHz": 0.065}}}, "structure": {"cell": {"a": 7.496, "c": 12.632}, "sites": [["Ba", "6h", 0.8261, 0.6522, 0.25], ["Sr", "6g", 0.5, 0, 0], ["Bi", "2a", 0, 0, 0], ["Bi", "2c", "1/3", "2/3", 0.25], ["N", "4f", "1/3", "2/3", 0.6143]], "relaxed_in": "r²SCAN+rVV10", "starting_structure": "a calculated one from the Materials Project"}, "ground_state": {"method": "r²SCAN+rVV10", "program": "dft", "energy_above_hull_meV_per_atom": 11, "magnetic_order": "none"}, "notes_on_the_results": {"notes": ["By Löwdin's projections, Bi1's p orbital along the axis of Vzz holds 1.34 electrons, and the two across it 1.30 each on average; Bi2's p orbital along the axis of Vzz holds 1.28 electrons, and the two across it 1.30 each on average. These counts move charge from anions to cations, so they compare only between sites with like neighbours, and to about 0.03 electron. In our tests an imbalance of under 0.2 electron followed the gradient poorly."]}, "run_times": {"this_property": ["r²SCAN+rVV10 single point with electric field gradients (20 atoms, 75 k-points, 800 eV cutoff): 2.5 min on 4 vCPUs (AMD EPYC).", "r²SCAN+rVV10 single point (20 atoms, 75 k-points): 34 s on 4 vCPUs (AMD EPYC).", "Together these used 12 vCPU-minutes."]}}